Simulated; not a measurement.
{"property": "formation energy and charge levels of a defect in a 2D semiconductor or insulator", "host": "monolayer WSSe (Janus 2H)", "formula": "WSSe", "defect": "Ge on a site of Se", "symbol": "Ge_Se", "series": ["Atoms on a site of Se, in monolayer WSSe, with what is put in changing", "Monolayers with Ge on the site of an anion, with the host changing"], "method": "Plane-wave PAW DFT in our DFT code, on a free-standing monolayer that repeats only in its plane, with no symmetry and no vibrations. r²SCAN+rVV10 made 82 rough relaxations in a cell of 48 sites at one k-point, from different sites, remade bonds, random moves and net spins, and from the lowest neutral shapes among 120 relaxations in a learned potential. The search had no starts from the learned potential PET-MAD. In 3,051 other cases its starts gave a neutral form over 0.1 eV (4% of a typical gap) below the other first starts' in 1.0%, and such a form of another defect in 2.4%. That test covered only neutral states. r²SCAN+rVV10 relaxed the lowest few at each charge in the main cell of 108 sites at Γ, and HSE06, which has no dispersion here, relaxed the lowest few of those, and each charge's shape at the next. r²SCAN+rVV10 also tried HSE06's lowest. rev-vdW-DF2 relaxed only r²SCAN+rVV10's lowest, or failing that HSE06's. Each of these three functionals has its own lattice, which is held. Forces were brought under 0.025 eV/Å. The charges from −2 to +2 were tried. The screened hybrid is a single point on HSE06's structure. It is r²SCAN with a share of exact exchange that follows the sheet's calculated screening, from 7% at short range to 100% at long range. Spin–orbit coupling is only in the values that name it, which are single points with any moment along the normal. Each listed charge's lowest state in the main cell was tested by our DFT code's search for lower electronic states. A charged cell is corrected to a lone defect by our own form of the dielectric-slab correction (after Komsa and others, Phys. Rev. X 4, 031044), with r²SCAN+rVV10's static polarisabilities and the far atoms' potentials.", "lab_check_and_known_error": "This kind missed its lab check for levels, sites and ionisation energies, and passed it for the type of doping. The levels were measured by tunnelling in Mo and W dichalcogenides on substrates, while these sheets are free, and are themselves uncertain by 0.1 to 0.35 eV. With spin–orbit shifts added, HSE06's one-electron levels missed 21 measured depths by 0.30 eV on average (14% of the gap, against a mark of 10%), mostly by being shallower, and ordered 87% of clearly different pairs rightly. Its charge transition levels missed 12 by 0.29 eV (15%), the screened hybrid's by 0.27 (14%), and both ordered only 55% rightly. HSE06 had the measured type of doping in 24 of 26 cases, and the site, shape or spin in 10 of 14, some of them measured on thicker crystals, and two hosts' ionisation energies missed by 3% on average. Before doubtful measurements were set aside those were 25 of 29, 10 of 15 and, for three hosts, 6%. No formation energy was checked against a measurement. In r²SCAN+rVV10, and mostly in Mo and W dichalcogenides, a cell about twice as large moved formation energies and levels by 0.02 eV on average (under 1% of the mean energy or gap), though a shallow carrier's can move by 0.2. In that functional VASP repeated 49 formation energies to 0.02 eV on average (0.7% of their mean size), and 99 levels to under 0.01 eV (0.3% of the gap). In 59 cases from across this kind, a search with three times the starts found an HSE06 state that was over 0.1 eV lower (4% of a typical gap) at 10 of 195 charges, by up to 0.85 eV, though at none in a Mo or W dichalcogenide.", "definitions": "A defect counts as named while its guests stay near their sites and no other atom leaves its own by most of a bond. Other defects of the same atoms, such as swaps, weren't searched in full. Charge transition levels are thermodynamic, between the lowest shapes and spins found at each charge, and include the weakly screened energy of charging a sheet in vacuum. Of the band gaps, only the screened hybrid's and G₀W₀'s have that energy too, so a level just beyond another method's edge (a negative depth) can be inside a free sheet's gap. The screened hybrid's depths can be a few tenths of an eV too large, as its gap is mostly wider than G₀W₀'s and lacks spin–orbit coupling. A substrate or a dielectric would narrow the gap, and make donors and acceptors shallower. A carrier spreads over the cell if its mean weight on the outer half of the atoms is over 60% of that on all. A charge that is only such a carrier isn't counted, and a method that doesn't hold a charge has no value for its levels. A defect that is positive at mid-gap acts as a donor, and one that is negative as an acceptor, while a neutral one may still be a deep trap. There two charges are given where a level lies within 0.1 eV, and a neutral defect's spread carrier counts as given up. The screening length is 2π times the in-plane polarisability. One-electron levels are Kohn–Sham eigenvalues above that method's valence band, aligned by the far atoms with no charge correction. They're among the ten bands on either side of the last filled one, less those that spread over the cell. Without spin or spin–orbit coupling each holds two electrons. HSE06's solid reservoirs have r²SCAN+rVV10's cells, which are scaled to its own minimum unless they hold layers, chains or molecules. In a limit that is rich in one of the host's elements, the monolayer sets the other's, and no further compound is considered. A method in which the monolayer is unstable against its elements has no such limits. Heights count from the bent sheet, and nearest atoms are in Å from the defect's middle, with z along the normal. Moments are Hirshfeld's. A small v is a vacancy.", "notes": ["In HSE06 the level to the charge +2 lies well inside the valence band, and isn't listed.", "In HSE06 the charge +1 is stable over less than 0.15 eV, which is within the method's error.", "In HSE06 the charge -2 is stable over less than 0.15 eV, which is within the method's error."], "host_values": {"vacuum": "Energies count from the mean of the two faces' vacuum levels. In HSE06 that of the S face, at positive z, lies 0.74 eV above the Se face's.", "lattice_constants_Å": {"HSE06": [3.222], "r²SCAN+rVV10": [3.234], "rev-vdW-DF2": [3.238]}, "bonds_in_HSE06_Å": {"W–S": [2.41], "W–Se": [2.52]}, "band_gap_eV": {"HSE06": 2.24, "screened hybrid": 2.76, "r²SCAN+rVV10": 1.85, "rev-vdW-DF2": 1.74, "r²SCAN+rVV10 with spin–orbit coupling": 1.58, "G₀W₀ from r²SCAN, on HSE06's structure": 2.54}, "valence_band_from_the_vacuum_eV": {"HSE06": -5.82, "screened hybrid": -6.12, "r²SCAN+rVV10": -5.67, "rev-vdW-DF2": -5.64, "r²SCAN+rVV10 with spin–orbit coupling": -5.43}, "static_screening_length_in_r²SCAN+rVV10_Å": 41.2, "formation_energy_eV_per_formula_unit": {"HSE06": -2.31, "r²SCAN+rVV10": -2.05, "rev-vdW-DF2": -1.95}}, "formation_energy_when_neutral_eV": {"from diamond-structure Ge and solid Se (P3_121)": {"HSE06": 3.29, "r²SCAN+rVV10": 3.25, "rev-vdW-DF2": 2.93}}, "charge_with_the_Fermi_level_at_mid_gap": {"HSE06": "0 or -1", "screened hybrid": "0 or -1", "r²SCAN+rVV10": "0 or -1", "rev-vdW-DF2": "0"}, "charges_stable_within_the_gap": {"HSE06": [1, 0, -1, -2], "screened hybrid": [1, 0, -1, -2]}, "charge_transition_levels": [{"transition": "(+1/0)", "from_the_vacuum_eV": {"HSE06": -5.78, "screened hybrid": -5.83, "r²SCAN+rVV10": -5.8, "rev-vdW-DF2": -5.72, "r²SCAN+rVV10 with spin–orbit coupling": -5.74}, "above_the_valence_band_eV": {"HSE06": 0.03, "screened hybrid": 0.29, "r²SCAN+rVV10": -0.13, "rev-vdW-DF2": -0.08, "r²SCAN+rVV10 with spin–orbit coupling": -0.31}, "below_the_conduction_band_eV": {"HSE06": 2.21, "screened hybrid": 2.47, "r²SCAN+rVV10": 1.98, "rev-vdW-DF2": 1.82, "r²SCAN+rVV10 with spin–orbit coupling": 1.89}}, {"transition": "(0/-1)", "from_the_vacuum_eV": {"HSE06": -4.67, "screened hybrid": -4.7, "r²SCAN+rVV10": -4.72, "rev-vdW-DF2": -4.62, "r²SCAN+rVV10 with spin–orbit coupling": -4.67}, "above_the_valence_band_eV": {"HSE06": 1.14, "screened hybrid": 1.42, "r²SCAN+rVV10": 0.95, "rev-vdW-DF2": 1.02, "r²SCAN+rVV10 with spin–orbit coupling": 0.75}, "below_the_conduction_band_eV": {"HSE06": 1.1, "screened hybrid": 1.34, "r²SCAN+rVV10": 0.91, "rev-vdW-DF2": 0.72, "r²SCAN+rVV10 with spin–orbit coupling": 0.83}}, {"transition": "(-1/-2)", "from_the_vacuum_eV": {"HSE06": -3.66, "screened hybrid": -3.68, "r²SCAN+rVV10": -3.7, "rev-vdW-DF2": -3.87, "r²SCAN+rVV10 with spin–orbit coupling": -3.71}, "above_the_valence_band_eV": {"HSE06": 2.15, "screened hybrid": 2.43, "r²SCAN+rVV10": 1.97, "rev-vdW-DF2": 1.77, "r²SCAN+rVV10 with spin–orbit coupling": 1.72}, "below_the_conduction_band_eV": {"HSE06": 0.09, "screened hybrid": 0.33, "r²SCAN+rVV10": -0.12, "rev-vdW-DF2": -0.02, "r²SCAN+rVV10 with spin–orbit coupling": -0.14}}], "agreement_of_the_methods": "HSE06, r²SCAN+rVV10 and rev-vdW-DF2 agree on the sign of the formation energy from the elements, and span 0.36 eV, or 11% of the largest. HSE06, screened hybrid, r²SCAN+rVV10 and rev-vdW-DF2 agree on its charge at mid-gap, though a level lies close to there. From the vacuum, the 4 functionals' (+1/0) levels span 0.11 eV, or 5% of HSE06's gap. From the vacuum, the 4 functionals' (0/-1) levels span 0.10 eV, or 4% of HSE06's gap. From the vacuum, the 4 functionals' (-1/-2) levels span 0.21 eV, or 9% of HSE06's gap.", "states": [{"charge": 1, "method": "HSE06", "net_spin_μB": 1, "structure": "One Ge lies 0.46 Å outwards from a site of Se, with 3 W at 2.83 (×2) and 2.84 Å.", "largest_moments_μB": ["W 0.37", "Ge 0.19", "W 0.06", "W 0.06"], "Bader_charges_e": ["Ge +0.25"], "one_electron_levels_in_the_gap_eV": {"HSE06": ["0.70: up, empty, 52% on W, 20% on Ge, 15% on S, 14% on Se", "0.76: down, empty, 53% on W, 20% on Ge, 14% on S, 13% on Se", "0.79: down, empty, 51% on W, 20% on Ge, 15% on S, 14% on Se"], "r²SCAN+rVV10 with spin–orbit coupling": ["0.19: empty", "0.25 (×2): empty"]}, "charge_correction_eV": 0.75, "nearest_atoms": ["Ge 0.00 0.00 -2.00", "W 1.48 0.96 0.20", "W -1.49 0.96 0.20", "W 0.00 -1.79 0.20", "Se 3.10 0.04 -1.55", "Se -3.11 0.04 -1.55", "Se -1.56 2.79 -1.55", "Se 1.57 -2.71 -1.55", "Se 1.55 2.79 -1.55", "Se -1.57 -2.71 -1.55", "S 0.00 0.02 1.79"], "next_states_found": [{"higher_by_eV": {"HSE06": 0.43}, "net_spin_μB": 3, "structure": "One Ge lies 0.11 Å outwards from a site of Se, with 3 W at 2.60 Å."}]}, {"charge": 0, "method": "HSE06", "net_spin_μB": 2, "structure": "One Ge lies 0.37 Å outwards from a site of Se, with 3 W at 2.77 Å.", "largest_moments_μB": ["Ge 0.37", "W 0.35", "W 0.35", "W 0.35"], "Bader_charges_e": ["Ge +0.12"], "one_electron_levels_in_the_gap_eV": {"HSE06": ["0.11 (×2): up, filled, 60% on W, 15% on S, 14% on Se, 11% on Ge", "1.09 (×2): down, empty, 52% on W, 20% on Ge, 14% on S, 13% on Se"], "r²SCAN+rVV10 with spin–orbit coupling": ["0.49 (×2): empty"]}, "nearest_atoms": ["Ge 0.00 0.00 -1.92", "W 1.57 0.90 0.18", "W 0.00 -1.81 0.18", "W -1.56 0.90 0.18", "Se -1.58 2.74 -1.56", "Se 1.58 -2.74 -1.56", "Se 3.16 0.00 -1.56", "Se -3.16 0.00 -1.56", "Se 1.58 2.74 -1.56", "Se -1.58 -2.74 -1.56", "S 0.00 0.00 1.74"], "next_states_found": [{"higher_by_eV": {"HSE06": 0.08}, "net_spin_μB": 0, "structure": "One Ge lies 0.36 Å outwards and 0.12 Å sideways from a site of Se, with 3 W at 2.71 and 2.79 (×2) Å."}, {"higher_by_eV": {"HSE06": 0.29}, "net_spin_μB": 2, "structure": "One Ge lies 0.07 Å sideways from a site of Se, with 3 W at 2.52, 2.54 and 2.60 Å."}]}, {"charge": -1, "method": "HSE06", "net_spin_μB": 1, "structure": "One Ge lies 0.06 Å inwards from a site of Se, with 3 W at 2.52 Å.", "largest_moments_μB": ["Ge 0.58", "W 0.07", "W 0.07", "W 0.07"], "Bader_charges_e": ["Ge -0.05"], "one_electron_levels_in_the_gap_eV": {"HSE06": ["0.03: up, filled, 54% on W, 22% on S, 13% on Ge, 11% on Se", "0.18 (×2): up, filled, 66% on W, 14% on S, 13% on Se, 7% on Ge", "0.25 (×2): down, filled, 62% on W, 14% on S, 12% on Se, 11% on Ge", "1.49: down, empty, 48% on Ge, 30% on W, 14% on Se, 8% on S"], "r²SCAN+rVV10 with spin–orbit coupling": ["0.02: filled", "0.16: filled", "0.20: filled", "0.88: empty"]}, "charge_correction_eV": 0.76, "nearest_atoms": ["Ge 0.00 0.00 -1.53", "W 0.00 -1.90 0.12", "W -1.65 0.95 0.12", "W 1.65 0.95 0.12", "S 0.00 0.00 1.60", "Se 1.61 -2.78 -1.60", "Se -1.61 2.78 -1.60", "Se 3.21 0.00 -1.60", "Se 1.61 2.78 -1.60", "Se -3.21 0.00 -1.60", "Se -1.61 -2.78 -1.60"], "next_states_found": [{"higher_by_eV": {"HSE06": 0.02}, "net_spin_μB": 1, "structure": "One Ge lies 0.27 Å outwards and 0.06 Å sideways from a site of Se, with 3 W at 2.68 and 2.71 (×2) Å."}]}, {"charge": -2, "method": "HSE06", "net_spin_μB": 0, "structure": "One Ge lies 0.17 Å outwards from a site of Se, with 3 W at 2.64 Å.", "Bader_charges_e": ["Ge -0.11"], "one_electron_levels_in_the_gap_eV": {"HSE06": ["0.06: filled, 53% on W, 34% on S, 10% on Se", "0.56: filled, 49% on Ge, 33% on W, 11% on Se, 7% on S", "0.74 (×2): filled, 55% on W, 18% on Ge, 14% on S, 13% on Se"], "r²SCAN+rVV10 with spin–orbit coupling": ["0.35 (×2): filled", "0.55 (×4): filled"]}, "charge_correction_eV": 3.15, "nearest_atoms": ["Ge 0.00 0.00 -1.76", "W 1.60 0.92 0.13", "W 0.00 -1.84 0.13", "W -1.59 0.92 0.13", "Se -3.18 0.00 -1.58", "Se -1.59 2.75 -1.58", "Se 1.59 -2.75 -1.58", "Se 3.18 0.00 -1.58", "Se 1.59 2.75 -1.58", "Se -1.58 -2.75 -1.59", "S 0.00 0.00 1.66"]}], "lowest_neutral_shapes_of_the_search": [{"method": "r²SCAN+rVV10, roughly, in the small cell", "above_the_lowest_eV": 0.0, "net_spin_μB": 2, "structure": "One Ge lies 0.36 Å outwards from a site of Se, with 3 W at 2.76 Å."}, {"method": "r²SCAN+rVV10, roughly, in the small cell", "above_the_lowest_eV": 0.24, "net_spin_μB": 2, "structure": "One Ge lies 0.05 Å sideways from a site of Se, with 3 W at 2.52, 2.55 and 2.59 Å."}, {"method": "r²SCAN+rVV10, roughly, in the small cell", "above_the_lowest_eV": 0.36, "net_spin_μB": 0, "structure": "One Ge lies 0.40 Å inwards from a site of Se, with 3 W at 2.43 Å and 1 S at 2.68 Å."}], "run_times": ["r²SCAN+rVV10 single point in our DFT code (48 atoms): 16 s on 4 vCPUs (AMD EPYC).", "r²SCAN+rVV10 rough relaxations of the search, up to eight in turn, in our DFT code, 19 runs (48 atoms): 59 to 920 s each on 4 vCPUs (AMD EPYC 9755).", "relaxations with a learned potential, and not DFT (48 atoms): 7 s on one shared H100.", "r²SCAN+rVV10 single point in our DFT code, 7 runs (108 atoms): 33 to 156 s each on 16 vCPUs (AMD EPYC, AMD EPYC 9755).", "r²SCAN+rVV10 relaxation in our DFT code, 12 runs (108 atoms): 104 to 319 s each on 16 vCPUs (AMD EPYC 9755).", "HSE06 single point in our DFT code (108 atoms): 14 s on one H200.", "HSE06 relaxation in our DFT code, 15 runs (108 atoms): 13 to 38 s each on one H100.", "HSE06 search for a lower electronic state in our DFT code, 7 runs (108 atoms): 32 to 75 s each on one H100.", "r²SCAN+rVV10 search for a lower electronic state in our DFT code, 7 runs (108 atoms): 341 to 1,213 s each on 16 vCPUs (AMD EPYC 9755).", "screened hybrid single point in our DFT code (108 atoms): 34 s on one H200.", "screened hybrid single point with a search for a lower electronic state in our DFT code, 5 runs (108 atoms): 38 to 101 s each on one H100.", "rev-vdW-DF2 single point in our DFT code (108 atoms): 26 s on 16 vCPUs (AMD EPYC).", "rev-vdW-DF2 relaxation with a search for a lower electronic state in our DFT code, 5 runs (108 atoms): 88 to 353 s each on 16 vCPUs (AMD EPYC 9755).", "r²SCAN+rVV10 spin–orbit single point in our DFT code (108 atoms): 15 s on one H200.", "r²SCAN+rVV10 spin–orbit single point with a search for a lower electronic state in our DFT code, 5 runs (108 atoms): 18 to 53 s each on one H100."]}